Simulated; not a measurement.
{"formula": "IrSn4", "space_group": "P3_121", "property": "core-level shift in X-ray photoemission", "of": {"line": "Ir 4f", "reference": "iridium, in space group 225"}, "method": {"name": "r²SCAN without spin–orbit coupling, with a core electron lifted to the Fermi level on one atom in a supercell of 90 atoms, and the valence electrons relaxed (ΔSCF). Our own script subtracts the reference crystal's result", "program": "VASP 6.6.1", "known_error": "In our tests on 43 lines of metals it missed the measured shifts by 0.3 eV on average, and Pd's and Pt's in intermetallics were about 0.6 too high."}, "notes": ["A positive shift is a higher binding energy than the reference's. The initial-state part is from the level's depth in the ground state, and the screening part is positive where the hole is screened less well than in the reference. Satellites, vibrations and surfaces are left out.", "The level's depth is from the crystal's own cell, and the screening part from two runs of the supercell with the same settings, with the hole and without. There the hole's atom is a species of its own, and the others may have softer PAW files.", "The reference was calculated at its measured structure.", "The remaining notes are on the crystal's structure and ground state.", "r²SCAN puts grey tin, the reference for Sn, about 0.1 eV per atom too far below white tin, the metal (against the real difference in Mehl et al., arXiv:2010.07168). So a metal's formation energy can be about 0.1 eV too high for each Sn atom, as our fit to measured intermetallics also finds, with a wide scatter. That changes its energy above the hull only where elemental Sn is a competing phase."], "structure": {"cell": {"a": 6.849, "c": 8.617}, "sites": [["Ir", "3a", 0.3117, 0, "1/3"], ["Sn", "3b", 0.0842, 0, "5/6"], ["Sn", "3b", 0.6289, 0, "5/6"], ["Sn", "6c", 0.2341, 0.4952, 0.9344]], "relaxed_in": "r²SCAN", "starting_structure": "a calculated one from the Materials Cloud three-dimensional crystals database, as copied in the data set Massive Atomic Diversity"}, "values": {"binding_energy_from_the_fermi_level_eV": 60.23, "binding_energy_shift_eV": -0.57, "initial_state_part_eV": -0.87, "screening_part_eV": 0.3, "counted_from": "the Fermi level", "reference_counted_from": "the Fermi level"}, "ground_state": {"method": "r²SCAN", "program": "our DFT code", "energy_above_hull_meV_per_atom": 13, "magnetic_order": "none"}, "run_times": {"this_property": ["VASP, r²SCAN ground state with its core levels, 2 runs: 13 s (1 atom, 24×24×24 k-mesh) and 8.7 min (15 atoms, 288 k-points) on 16 vCPUs.", "VASP, r²SCAN ΔSCF core-level binding energy from a ground state and a core-hole run, 2 runs: 4.0 min (27 atoms, 4×4×4 k-mesh) and 31 min (90 atoms, 18 k-points) on 16 vCPUs (Intel Xeon).", "Together these used 12 vCPU-hours.", "Its runs, timed or not, include those on its reference."]}}